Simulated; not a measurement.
{"formula": "KZn2(BO3)Cl2", "space_group": "R32", "property": "Seebeck coefficient against doping and temperature", "of": {"carriers": "holes"}, "method": {"name": "Boltzmann equation at a constant relaxation time, on r²SCAN's bands with spin–orbit coupling", "program": "The DFT code and BoltzTraP2 26.3.1", "known_error": "In our only tests with gaps over 1 eV in r²SCAN, on three oxides and TiCoSb, whose gaps reach 2.2 eV, it fell short of all 14 measured coefficients, typically by a third. Our checks add no k-points between the lines that a note describes, so a value can occasionally be off by several times what they show, above all where many bands cross near an edge, as in a supercell."}, "notes": ["Each mass is that of one parabolic band with as many holes and the same conductivity or Seebeck coefficient.", "While one sign of carrier conducts, the coefficient depends on how the relaxation time changes with energy, and not on its length. The second set of values has scattering in proportion to the density of states, which in doped crystals missed measurements by more, nearly always falling short, and sometimes had the wrong sign.", "The highest power factor is sought among the dopings of 10¹⁷ to 10²¹ per cm³ that give the coefficient the carriers' own sign, and leave the Fermi level within 0.5 eV of the gap.", "Doping only moves the Fermi level in the static crystal's bands, which is crude at 10²¹ per cm³. Phonon drag and polarons are left out, and whether the crystal can be so doped or so heated isn't calculated.", "The remaining notes are on the crystal's structure and ground state.", "The gap in r²SCAN is typically 20 to 30% too narrow, by our tests."], "caution": "Some of these results are doubtful; see the notes after them.", "structure": {"cell": {"a": 4.948, "c": 26.383}, "sites": [["K", "3a", 0, 0, 0], ["Zn", "6c", 0, 0, 0.1944], ["B", "3b", 0, 0, 0.5], ["O", "9e", 0.2774, 0, 0.5], ["Cl", "6c", 0, 0, 0.2798]], "relaxed_in": "r²SCAN", "starting_structure": "a calculated one from the Materials Project"}, "values": {"net_doping_per_cm3": [1e+18, 1e+19, 1e+20, 1e+21], "seebeck_coefficient_microvolt_per_K": {"300 K": [675, 477, 279, 94], "600 K": [736, 538, 339, 143], "900 K": [764, 565, 366, 166]}, "seebeck_coefficient_with_scattering_by_density_of_states_microvolt_per_K": {"300 K": [660, 462, 263, 71], "600 K": [720, 522, 324, 132], "900 K": [754, 556, 358, 162]}, "seebeck_coefficient_by_axis_microvolt_per_K": {"a": {"300 K": [675, 477, 279, 94], "600 K": [736, 537, 339, 143], "900 K": [763, 564, 366, 166]}, "c": {"300 K": [739, 540, 344, 160], "600 K": [801, 603, 404, 199], "900 K": [923, 724, 527, 344]}}, "conductivity_over_relaxation_time_1e18_per_ohm_m_s": {"300 K": [0.013, 0.13, 1.3, 12], "600 K": [0.011, 0.11, 1.1, 10], "900 K": [0.0095, 0.095, 0.94, 8.6]}, "conductivity_over_relaxation_time_by_axis_1e18_per_ohm_m_s": {"a": {"300 K": [0.019, 0.19, 1.9, 17], "600 K": [0.017, 0.17, 1.6, 15], "900 K": [0.014, 0.14, 1.4, 13]}, "c": {"300 K": [5.5e-05, 0.00056, 0.0057, 0.083], "600 K": [8.1e-05, 0.00081, 0.0082, 0.094], "900 K": [0.00011, 0.0011, 0.011, 0.13]}}, "fermi_level_below_the_valence_band_top_eV": {"300 K": [-0.15, -0.09, -0.03, 0.07], "600 K": [-0.34, -0.22, -0.1, 0.04], "900 K": [-0.55, -0.38, -0.19, 0.01]}, "conductivity_mass_in_electron_masses": {"300 K": [2.2, 2.2, 2.2, 2.4], "600 K": [2.5, 2.5, 2.6, 2.8], "900 K": [3.0, 3.0, 3.0, 3.3]}, "seebeck_mass_in_electron_masses": {"300 K": [4.1, 4.1, 4.0, 3.3], "600 K": [3.3, 3.3, 3.2, 2.9], "900 K": [2.7, 2.7, 2.7, 2.4]}, "highest_power_factor_over_relaxation_time_1e10_W_per_m_K2_s": {"300 K": 13, "600 K": 22, "900 K": 24}, "doping_at_that_power_factor_per_cm3": {"300 K": 4e+20, "600 K": 6e+20, "900 K": 8e+20}, "seebeck_coefficient_at_that_power_factor_microvolt_per_K": {"300 K": 169, "600 K": 182, "900 K": 190}, "gap_of_these_bands_eV": 4.35}, "ground_state": {"method": "r²SCAN", "program": "dft", "energy_above_hull_meV_per_atom": 0, "magnetic_order": "none"}, "notes_on_the_results": {"notes": ["The bands have a gap of 4.35 eV, against a gap of 4.35 eV without spin–orbit coupling.", "Within 0.3 eV of their top, the valence bands have maxima at a point near k = (0.33, 0.33, 0.5) (2 valleys). Here k is in the reciprocal axes of the conventional cell. Valleys with a barrier of under 15 meV between them count as one. Where two bands cross, the interpolation can make the crossing look like a valley.", "The sums count the calculated bands' states within 1.2 eV of the band edges, with BoltzTraP2's limit on the Fermi function's argument (fd._FD_XMAX) set to 60. For the second set, our script finds the mean squared velocity at each energy in bins of 0.005 meV, on up to eight randomly shifted k-meshes.", "BoltzTraP2 interpolated the bands from 572 k-points that symmetry leaves distinct, and misses further points near the edges by about 1 meV. The crystal's lattice planes lie up to 8.8 Å apart, so each k-point near a band edge was put on a line of 16 across the zone, at right angles to those planes. As a check, the sums were repeated with lines of half as many, and with a Fourier series that is smoother from one line to the next, each time with other random shifts. That changes the given tables of Seebeck coefficients and conductivities by 1% or less, with a coefficient's size taken as at least 86 μV/K and at most 500.", "The values without an axis are for grains of all orientations side by side. It can conduct under 5% as well along c as it does at best, so the coefficient there is of little use."]}, "run_times": {"this_property": ["r²SCAN+SOC single point with band energies, 2 runs (9 atoms, 50 k-points): 13 s (bands at 32 k-points) and 26 s (bands at 111 k-points) on 16 vCPUs (AMD EPYC).", "r²SCAN+SOC single point with band energies (9 atoms, 50 k-points, bands at 12 k-points): 17 s on 4 vCPUs (AMD EPYC).", "r²SCAN+SOC single point with band energies, 2 runs (9 atoms, 50 k-points): 5.2 min (bands at 231 k-points) and 6.4 min (bands at 232 k-points) on 4 vCPUs (Intel Xeon).", "BoltzTraP2, band interpolation and Boltzmann transport, 3 runs (9 atoms, 16 bands): from 25 s to 29 s (both of those: 572 irreducible k-points) on 4 vCPUs (AMD EPYC), summing to 81 s.", "BoltzTraP2, band interpolation and search for valleys (9 atoms, 16 bands, 115 irreducible k-points): 4 s on 4 vCPUs (AMD EPYC).", "Together these used 64 vCPU-minutes."]}}